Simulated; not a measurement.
{"formula": "Sc2AsTe", "space_group": "R-3m", "property": "electron–phonon coupling and superconductivity", "method": {"name": "Harmonic phonons and their coupling to the electrons by linear response in PBEsol, with spin–orbit coupling, and then the isotropic Eliashberg equations, with an assumed μ* of 0.13, the conventional value (arXiv:cond-mat/9604124), which we take at the phonons' root mean square energy", "program": "dft", "known_error": "In our tests on 11 heavy superconductors it gave 0.4 to 3.4 times the measured transition temperatures, and typically 0.8 times."}, "notes": ["The mesh of phonons stands for a supercell 11 Å wide. The electrons' smearing of 0.4 eV, with which the phonons were calculated, can hide a weak charge-density wave. For the sums over the Fermi surface, the phonons and their coupling were interpolated onto a much denser mesh.", "With an eighth of the points on the mesh for the Fermi surface, λ comes out within 1%. The full mesh's density of states is within 3% of the converged one. The phonons' own mesh wasn't refined. At q = (0, 0, 1.5) and q = (0.5, 0, 0.5) in the reciprocal axes of the cell that is given, where a distortion would double the primitive cell, the phonons are merely interpolated, so an instability there could be missed.", "A transition temperature of zero means that none was found down to 0.1 K.", "It's in PBEsol since we don't run r²SCAN's linear response with spin–orbit coupling."], "caution": "Some of these results are doubtful; see the notes after them.", "structure": {"cell": {"a": 3.982, "c": 20.041}, "sites": [["Sc", "6c", 0, 0, 0.2621], ["As", "3a", 0, 0, 0], ["Te", "3b", 0, 0, 0.5]], "relaxed_in": "r²SCAN", "starting_structure": "a calculated one from the Alexandria database"}, "values": {"electron_phonon_coupling_lambda": 0.25, "lambda_by_the_element_that_moves": {"Sc": 0.14, "As": 0.05, "Te": 0.06}, "three_lowest_branches_share_of_lambda_percent": 26, "most_strongly_coupled_share_of_the_zone_that_gives_half_of_lambda_percent": 43, "superconducting_temperature_K": 0.0, "superconducting_temperature_at_other_mu_star_K": {"0.10": 0, "0.16": 0}, "superconducting_temperature_anisotropic_K": 0.0, "sommerfeld_coefficient_with_phonon_enhancement_mJ_per_K2_per_mol_of_formula_units": 5.4, "states_of_both_spins_at_fermi_level_per_eV_per_atom": 0.46, "plasma_energy_eV": 3.9, "root_mean_square_fermi_speed_1e6_m_per_s": 0.53, "coupling_weighted_logarithmic_mean_phonon_energy_meV": 19, "coupling_weighted_root_mean_square_phonon_energy_meV": 22, "lambda_times_mean_square_phonon_energy_meV2": 120, "phonon_energy_below_which_half_of_lambda_lies_meV": 23, "highest_phonon_energy_meV": 32}, "ground_state": {"method": "r²SCAN", "program": "dft", "energy_above_hull_meV_per_atom": 38, "magnetic_order": "none"}, "notes_on_the_results": {"notes": ["The values aren't for the structure given, but for the one to which it relaxes again in PBEsol without spin–orbit coupling, where its volume is 3.8% smaller.", "The remaining notes are on the crystal's structure and ground state.", "The crystal lies 38 meV per atom above another structure of this formula, one built by analogy with a form of Sc₂AsSe, in space group P6_3/mmc."]}, "run_times": {"this_property": ["PBEsol single point (4 atoms, 108 k-points): 5 s on 4 vCPUs (Intel Xeon).", "PBEsol relaxation (4 atoms, 500 k-points, 5 steps): 10 s on 4 vCPUs (Intel Xeon).", "PBEsol relaxation (4 atoms, 2,916 k-points, 5 steps): 10 s on 16 vCPUs (Intel Xeon).", "PBEsol+SOC DFPT electron–phonon coupling with its ground state, Boltzmann resistivity and Eliashberg equations (4 atoms, 432 k-points, 16-point q-mesh, 8,192-point fine k- and q-mesh): 31 min on 60 vCPUs (Intel Xeon).", "Together these used 31 vCPU-hours."]}}